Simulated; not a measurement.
{"formula": "CaMo2O4", "space_group": "Pnma", "property": "band gap", "method": {"name": "HSE06, without phonons or spin–orbit coupling", "program": "dft", "known_error": "In our one test on a magnet of a 4d or 5d metal HSE06's gap was about 2 eV wider than the measured one, and in 44 magnetic insulators of 3d metals it missed by 0.7 eV on average."}, "notes": ["Whether the gap is direct is judged in the zone of the magnetic cell, which is twice as large as the crystal's primitive cell and folds its bands.", "Excitations within a partly filled d shell can absorb light far below this gap.", "An atomic sphere holds only a third to three quarters of a 4d or 5d ion's spin.", "The remaining notes are on the crystal's structure and ground state.", "The gap in r²SCAN+U may be too narrow, but a U on Mo or W can also open a gap in a crystal that is really a metal.", "r²SCAN+U can choose the wrong magnetic order, or give one to a crystal that really has none."], "caution": "Some of these results are doubtful; see the notes after them.", "structure": {"cell": {"a": 9.511, "b": 3.102, "c": 11.322}, "sites": [["Ca", "4c", 0.2396, 0.25, 0.1564], ["Mo", "4c", 0.0604, 0.25, 0.3844], ["Mo", "4c", 0.0876, 0.25, 0.8985], ["O", "4c", 0.0897, 0.25, 0.5742], ["O", "4c", 0.297, 0.25, 0.8229], ["O", "4c", 0.3792, 0.25, 0.5305], ["O", "4c", 0.4722, 0.25, 0.2839]], "relaxed_in": "r²SCAN+U (U = 2.7 eV on Mo)", "starting_structure": "a calculated one from the Materials Project"}, "values": {"band_gap_eV": 2.83, "gap_type": "indirect", "least_direct_gap_eV": 2.89, "sizes_of_the_largest_moments_within_atomic_spheres_μB": {"Mo": 1.61}}, "ground_state": {"method": "r²SCAN+U", "program": "dft", "energy_above_hull_meV_per_atom": 0, "band_gap_eV": 3.38, "magnetic_order": "antiferromagnetic"}, "notes_on_the_results": {"notes": ["HSE06 can hold up moments and open a false gap in a compound of a 4d or 5d metal that is really a metal, as many ruthenates and molybdates are.", "The remaining notes are on the crystal's structure and ground state.", "The lowest calculated mixture of competing phases rests on the fitted energy of Mo, with which that metal's compounds are usually off by 0.1 eV for each of its atoms, and seldom by over 0.3. Alloys and other metal-rich compounds of Mo are left out in r²SCAN+U, and one of them might lower the mixture.", "In its magnetic order, a distortion shifts atoms by up to 0.03 Å, which is averaged out in the structure that is given.", "A U works against bonds between atoms of Mo or W, and favours moments in their place: in our tests with r²SCAN, it removed the pairs of MoO₂'s measured structure, and took the real La₂Mo₂O₇ from 9 to 67 meV per atom above the hull. Here such atoms have moments and lie near enough to bond, so those moments, the structure and any gap may be false, and the crystal may seem more stable than it is."]}, "run_times": {"this_property": ["HSE06 single point with band energies (56 atoms, 12 k-points, bands at 7 k-points, spin-polarised): 2.1 min on 32 vCPUs (AMD EPYC).", "PBEsol+U single point (56 atoms, 4 k-points, spin-polarised): 18 s on 4 vCPUs (AMD EPYC).", "HSE06 single point (56 atoms, 12 k-points, spin-polarised): 8.1 min on 32 vCPUs (AMD EPYC).", "Together these used 5.5 vCPU-hours."]}}